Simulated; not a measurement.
{"series": "HfO2 with 2n La on cation sites and n anion vacancies, in a cell of 32 formula units, as a (001) film at +2% strain", "what_changes": "the number n", "about": "These values are gathered from the members' own records, and the series may have further members that aren't given here. A pair of members is compared in the methods that have both. The methods disagree on it if two put it in opposite orders, each by more than any stated margin, and it's otherwise too close to tell if one is within that margin. Signs are counted likewise. A percentage is null where the mean size is within the margin. Agreement between methods doesn't show that they're right.", "quantities": [{"quantity": "the monoclinic (P2₁/c) phase's energy over that of the polar phase in the film's named orientation, in meV per formula unit", "methods_and_checks": ["DFT, from structures that the learned potential PET-MAD proposed. Each semilocal functional has its own relaxations, and any other method is a single point on those of r²SCAN+rVV10. A film is a bulk cell, strained from its own composition's stress-free polar phase. This phase takes its lowest orientation on that plane in r²SCAN+rVV10, while the polar one that it's set against isn't turned. The other methods mostly keep that orientation, which needn't be their lowest. The nearest checks against measurements follow, for r²SCAN+rVV10. The tetragonal phase's energy over the monoclinic's at 0 K, against the heats of that change in hot HfO2 and ZrO2: 28% too high on 2 values (mark 30%); the change is 98% off. This missed our marks. Whether the dopants with which one lab found a high remanent polarisation (Y, La, Sr, Ba, Nd, Sm and Er) favour polar over monoclinic HfO2, at 6.25%, more than those with a low one (Al, Ga, In, Mg, Co and Ni): 42 of 42 pairs go the right way. This met our marks. The order within either group wasn't tested. Which way HfO2's phases move with more Y, Sr, Ba, Mg or Ce, against experiment: 5 of 6 go the right way. This met our marks. The wrong one is Mg's."], "members": [{"member": "n = 0 (Hf32O64)", "r²SCAN+rVV10": -77.5, "r²SCAN": -95.2, "PBEsol": -92.9, "LDA": -82.9, "HSE06": -94.9, "RPA@r²SCAN": -79.7}, {"member": "n = 1 (Hf30La2O63)", "r²SCAN+rVV10": -42.0, "r²SCAN": -58.7, "PBEsol": -58.7, "LDA": -47.9, "HSE06": -59.9}, {"member": "n = 2 (Hf28La4O62)", "note": "Its own record lists a doubt. The cell that is listed as the polar phase is strongly distorted, and lies 29% of the way to the tetragonal phase.", "r²SCAN": -43.5, "PBEsol": -41.7, "LDA": -30.1, "HSE06": -45.8}]}, {"quantity": "the best-oriented polar phase's energy over that of the polar phase in the film's named orientation, in meV per formula unit", "methods_and_checks": ["DFT, from structures that the learned potential PET-MAD proposed. Each semilocal functional has its own relaxations, and any other method is a single point on those of r²SCAN+rVV10. A film is a bulk cell, strained from its own composition's stress-free polar phase. This phase takes its lowest orientation on that plane in r²SCAN+rVV10, while the polar one that it's set against isn't turned. The other methods mostly keep that orientation, which needn't be their lowest. The nearest checks against measurements follow, for r²SCAN+rVV10. The tetragonal phase's energy over the monoclinic's at 0 K, against the heats of that change in hot HfO2 and ZrO2: 28% too high on 2 values (mark 30%); the change is 98% off. This missed our marks. Whether the dopants with which one lab found a high remanent polarisation (Y, La, Sr, Ba, Nd, Sm and Er) favour polar over monoclinic HfO2, at 6.25%, more than those with a low one (Al, Ga, In, Mg, Co and Ni): 42 of 42 pairs go the right way. This met our marks. The order within either group wasn't tested. Which way HfO2's phases move with more Y, Sr, Ba, Mg or Ce, against experiment: 5 of 6 go the right way. This met our marks. The wrong one is Mg's."], "members": [{"member": "n = 0 (Hf32O64)", "r²SCAN+rVV10": -13.2, "r²SCAN": -13.3, "PBEsol": -11.8, "LDA": -11.4, "HSE06": -10.2, "RPA@r²SCAN": -13.4}, {"member": "n = 1 (Hf30La2O63)", "r²SCAN+rVV10": -15.8, "r²SCAN": -15.5, "PBEsol": -14.6, "LDA": -14.8, "HSE06": -11.4}, {"member": "n = 2 (Hf28La4O62)", "note": "Its own record lists a doubt. The cell that is listed as the polar phase is strongly distorted, and lies 29% of the way to the tetragonal phase.", "r²SCAN": -13.5, "PBEsol": -12.4, "LDA": -13.0, "HSE06": -9.9}]}, {"quantity": "the polar phase's gap, in eV", "methods_and_checks": ["DFT, from structures that the learned potential PET-MAD proposed. Each semilocal functional has its own relaxations, and any other method is a single point on those of r²SCAN+rVV10. A film is a bulk cell, strained from its own composition's stress-free polar phase. The gap counts a defect's level. The nearest checks against measurements follow. The HSE06 gap, against a film of Hf0.5Zr0.5O2: 6% too high on 1 value (mark 10%). This met our marks."], "members": [{"member": "n = 0 (Hf32O64)", "r²SCAN+rVV10": 4.97, "r²SCAN": 5.01, "PBEsol": 4.39, "LDA": 4.36, "HSE06": 6.14, "G₀W₀@r²SCAN": 6.44}, {"member": "n = 1 (Hf30La2O63)", "r²SCAN+rVV10": 3.94, "r²SCAN": 4.01, "PBEsol": 3.48, "LDA": 3.44, "HSE06": 5.01}, {"member": "n = 2 (Hf28La4O62)", "note": "Its own record lists a doubt. The cell that is listed as the polar phase is strongly distorted, and lies 29% of the way to the tetragonal phase.", "r²SCAN+rVV10": 4.26, "r²SCAN": 4.33, "PBEsol": 3.81, "LDA": 3.76, "HSE06": 5.39}], "agreement": {"margin": 0.03, "all methods": {"on_each_member's_sign": {"agree": 3, "disagree": 0}, "on_each_pair's_order": {"agree": 3, "disagree": 0}}, "r²SCAN against r²SCAN+rVV10": {"on_each_member's_sign": {"agree": 3, "disagree": 0}, "on_each_pair's_order": {"agree": 3, "disagree": 0}, "mean_difference": 0.06, "mean_absolute_difference_as_percent_of_the_mean_size": 1.4, "mean_absolute_difference_in_changes_between_members_as_percent_of_their_mean_size": 2.9}, "PBEsol against r²SCAN+rVV10": {"on_each_member's_sign": {"agree": 3, "disagree": 0}, "on_each_pair's_order": {"agree": 3, "disagree": 0}, "mean_difference": -0.497, "mean_absolute_difference_as_percent_of_the_mean_size": 11.3, "mean_absolute_difference_in_changes_between_members_as_percent_of_their_mean_size": 12.6}, "LDA against r²SCAN+rVV10": {"on_each_member's_sign": {"agree": 3, "disagree": 0}, "on_each_pair's_order": {"agree": 3, "disagree": 0}, "mean_difference": -0.537, "mean_absolute_difference_as_percent_of_the_mean_size": 12.2, "mean_absolute_difference_in_changes_between_members_as_percent_of_their_mean_size": 10.7}, "HSE06 against r²SCAN+rVV10": {"on_each_member's_sign": {"agree": 3, "disagree": 0}, "on_each_pair's_order": {"agree": 3, "disagree": 0}, "mean_difference": 1.12, "mean_absolute_difference_as_percent_of_the_mean_size": 25.6, "mean_absolute_difference_in_changes_between_members_as_percent_of_their_mean_size": 9.7}}}, {"quantity": "the barrier to uniform reversal by the tetragonal structure, in meV per formula unit", "methods_and_checks": ["DFT, from structures that the learned potential PET-MAD proposed. Each semilocal functional has its own relaxations, and any other method is a single point on those of r²SCAN+rVV10. A film is a bulk cell, strained from its own composition's stress-free polar phase. A barrier is its top over the starting state, so it leaves out the larger climb from any lower structure on the way. Barriers have no measured values. The nearest checks against measurements follow, for r²SCAN+rVV10. The steepest slope of a uniform reversal's energy against its polarisation, on the route where it's least, against the coercive fields along c of (111) HfO2 films with Ce, Y or Zr: 7.7 times as large on 5 values (mark 50%). This missed our marks. Films switch by nuclei and moving walls."], "members": [{"member": "n = 0 (Hf32O64)", "r²SCAN+rVV10": 84.6, "r²SCAN": 82.1, "PBEsol": 81.0, "LDA": 84.7, "HSE06": 83.1, "RPA@r²SCAN": 90.3}, {"member": "n = 1 (Hf30La2O63)", "r²SCAN+rVV10": 64.0, "r²SCAN": 49.6, "PBEsol": 52.8, "LDA": 67.9, "HSE06": 50.3}, {"member": "n = 2 (Hf28La4O62)", "note": "No value, as the reversed state relaxed to a structure nearer to the tetragonal phase."}], "agreement": {"margin": 2.0, "all methods": {"on_each_member's_sign": {"agree": 2, "disagree": 0}, "on_each_pair's_order": {"agree": 1, "disagree": 0}}, "r²SCAN against r²SCAN+rVV10": {"on_each_member's_sign": {"agree": 2, "disagree": 0}, "on_each_pair's_order": {"agree": 1, "disagree": 0}, "mean_difference": -8.45, "mean_absolute_difference_as_percent_of_the_mean_size": 11.4, "mean_absolute_difference_in_changes_between_members_as_percent_of_their_mean_size": 57.8}, "PBEsol against r²SCAN+rVV10": {"on_each_member's_sign": {"agree": 2, "disagree": 0}, "on_each_pair's_order": {"agree": 1, "disagree": 0}, "mean_difference": -7.4, "mean_absolute_difference_as_percent_of_the_mean_size": 10.0, "mean_absolute_difference_in_changes_between_members_as_percent_of_their_mean_size": 36.9}, "LDA against r²SCAN+rVV10": {"on_each_member's_sign": {"agree": 2, "disagree": 0}, "on_each_pair's_order": {"agree": 1, "disagree": 0}, "mean_difference": 2.0, "mean_absolute_difference_as_percent_of_the_mean_size": 2.7, "mean_absolute_difference_in_changes_between_members_as_percent_of_their_mean_size": 18.4}, "HSE06 against r²SCAN+rVV10": {"on_each_member's_sign": {"agree": 2, "disagree": 0}, "on_each_pair's_order": {"agree": 1, "disagree": 0}, "mean_difference": -7.6, "mean_absolute_difference_as_percent_of_the_mean_size": 10.2, "mean_absolute_difference_in_changes_between_members_as_percent_of_their_mean_size": 59.2}}}, {"quantity": "the barrier to uniform reversal across the cation planes, in meV per formula unit", "methods_and_checks": ["DFT, from structures that the learned potential PET-MAD proposed. Each semilocal functional has its own relaxations, and any other method is a single point on those of r²SCAN+rVV10. A film is a bulk cell, strained from its own composition's stress-free polar phase. A barrier is its top over the starting state, so it leaves out the larger climb from any lower structure on the way. Barriers have no measured values. The nearest checks against measurements follow, for r²SCAN+rVV10. The steepest slope of a uniform reversal's energy against its polarisation, on the route where it's least, against the coercive fields along c of (111) HfO2 films with Ce, Y or Zr: 7.7 times as large on 5 values (mark 50%). This missed our marks. Films switch by nuclei and moving walls."], "members": [{"member": "n = 0 (Hf32O64)", "r²SCAN+rVV10": 169.7, "r²SCAN": 190.6, "PBEsol": 171.2, "LDA": 158.1, "HSE06": 208.5, "RPA@r²SCAN": 174.3}, {"member": "n = 1 (Hf30La2O63)", "r²SCAN+rVV10": 161.1, "r²SCAN": 179.0, "PBEsol": 160.4, "LDA": 150.2, "HSE06": 193.2}, {"member": "n = 2 (Hf28La4O62)", "note": "Its own record lists a doubt. The cell that is listed as the polar phase is strongly distorted, and lies 29% of the way to the tetragonal phase. On the route across the cation planes, in r²SCAN+rVV10, r²SCAN, PBEsol and LDA, an atom ends on another site than its own, as when it fills a vacancy. That hop is part of the route's energies and of the charge that it moves.", "r²SCAN": 184.7, "PBEsol": 172.4, "LDA": 174.5, "HSE06": 198.2}]}, {"quantity": "the barrier on the lowest free path found, in meV per formula unit", "methods_and_checks": ["DFT, from structures that the learned potential PET-MAD proposed. Each semilocal functional has its own relaxations, and any other method is a single point on those of r²SCAN+rVV10. A film is a bulk cell, strained from its own composition's stress-free polar phase. A barrier is its top over the starting state, so it leaves out the larger climb from any lower structure on the way. On a free path the rows of atoms needn't reverse in step, so its barrier depends on the cell's size. The main method is r²SCAN+rVV10. The other methods have only the saddle that is highest in the main one. Barriers have no measured values. The nearest checks against measurements follow, for r²SCAN+rVV10. The steepest slope of a uniform reversal's energy against its polarisation, on the route where it's least, against the coercive fields along c of (111) HfO2 films with Ce, Y or Zr: 7.7 times as large on 5 values (mark 50%). This missed our marks. Films switch by nuclei and moving walls."], "members": [{"member": "n = 0 (Hf32O64)", "note": "Its rows are in step at its top. Its own record lists a doubt. In PET-MAD the free path passes through a structure 68 meV per formula unit below both polar states. The barrier that is given counts from the start, and the climb out of that structure is larger. On the free path HSE06 has only a point at the r²SCAN+rVV10 top, and is much lower there. Its own top may lie elsewhere on that path and be higher.", "r²SCAN+rVV10": 30.8, "r²SCAN": 17.7, "PBEsol": 26.7, "LDA": 43.5, "HSE06": 16.4}, {"member": "n = 1 (Hf30La2O63)", "note": "Not every route had a reversed state to search towards.", "r²SCAN+rVV10": 36.2, "r²SCAN": 38.9, "PBEsol": 33.1, "LDA": 32.9, "HSE06": 39.0}, {"member": "n = 2 (Hf28La4O62)", "note": "Not every route had a reversed state to search towards. The free path began as the route across the cation planes. Its own record lists a doubt. The cell that is listed as the polar phase is strongly distorted, and lies 29% of the way to the tetragonal phase. On the route across the cation planes, in r²SCAN+rVV10, r²SCAN, PBEsol and LDA, an atom ends on another site than its own, as when it fills a vacancy. That hop is part of the route's energies and of the charge that it moves.", "r²SCAN": 89.7, "PBEsol": 85.1, "LDA": 91.5, "HSE06": 90.5}]}, {"quantity": "the polarisation that reverses by the tetragonal structure, in μC/cm²", "methods_and_checks": ["DFT, from structures that the learned potential PET-MAD proposed. Each semilocal functional has its own relaxations, and any other method is a single point on those of r²SCAN+rVV10. A film is a bulk cell, strained from its own composition's stress-free polar phase. The nearest checks against measurements follow, for r²SCAN+rVV10. The polarisation by the tetragonal route, against spontaneous ones inferred from Y-doped HfO2 films: 12% off on 3 values (mark 20%). This met our marks. That polarisation, against √3 times the remanent one of (111) HfO2 films with Ce, Y or Zr: 2.1 times as large on 5 values (mark 20%); the changes are 46% off; 2 of 2 go the right way. This missed our marks. A remanent value counts only the part of a film that is polar and switches."], "members": [{"member": "n = 0 (Hf32O64)", "r²SCAN+rVV10": 46.4, "r²SCAN": 43.9, "PBEsol": 47.1, "LDA": 50.6}, {"member": "n = 1 (Hf30La2O63)", "r²SCAN+rVV10": 40.3, "r²SCAN": 37.1, "PBEsol": 40.9, "LDA": 44.6}, {"member": "n = 2 (Hf28La4O62)", "note": "No value, as the reversed state relaxed to a structure nearer to the tetragonal phase."}], "agreement": {"margin": 0.3, "all methods": {"on_each_member's_sign": {"agree": 2, "disagree": 0}, "on_each_pair's_order": {"agree": 1, "disagree": 0}}, "r²SCAN against r²SCAN+rVV10": {"on_each_member's_sign": {"agree": 2, "disagree": 0}, "on_each_pair's_order": {"agree": 1, "disagree": 0}, "mean_difference": -2.85, "mean_absolute_difference_as_percent_of_the_mean_size": 6.6, "mean_absolute_difference_in_changes_between_members_as_percent_of_their_mean_size": 11.5}, "PBEsol against r²SCAN+rVV10": {"on_each_member's_sign": {"agree": 2, "disagree": 0}, "on_each_pair's_order": {"agree": 1, "disagree": 0}, "mean_difference": 0.65, "mean_absolute_difference_as_percent_of_the_mean_size": 1.5, "mean_absolute_difference_in_changes_between_members_as_percent_of_their_mean_size": 1.6}, "LDA against r²SCAN+rVV10": {"on_each_member's_sign": {"agree": 2, "disagree": 0}, "on_each_pair's_order": {"agree": 1, "disagree": 0}, "mean_difference": 4.25, "mean_absolute_difference_as_percent_of_the_mean_size": 9.8, "mean_absolute_difference_in_changes_between_members_as_percent_of_their_mean_size": 1.6}}}, {"quantity": "the polarisation that reverses across the cation planes, in μC/cm²", "methods_and_checks": ["DFT, from structures that the learned potential PET-MAD proposed. Each semilocal functional has its own relaxations, and any other method is a single point on those of r²SCAN+rVV10. A film is a bulk cell, strained from its own composition's stress-free polar phase. The nearest checks against measurements follow, for r²SCAN+rVV10. The polarisation by the tetragonal route, against spontaneous ones inferred from Y-doped HfO2 films: 12% off on 3 values (mark 20%). This met our marks. That polarisation, against √3 times the remanent one of (111) HfO2 films with Ce, Y or Zr: 2.1 times as large on 5 values (mark 20%); the changes are 46% off; 2 of 2 go the right way. This missed our marks. A remanent value counts only the part of a film that is polar and switches."], "members": [{"member": "n = 0 (Hf32O64)", "r²SCAN+rVV10": 70.9, "r²SCAN": 72.8, "PBEsol": 70.3, "LDA": 68.8}, {"member": "n = 1 (Hf30La2O63)", "r²SCAN+rVV10": 69.6, "r²SCAN": 72.0, "PBEsol": 69.4, "LDA": 67.6}, {"member": "n = 2 (Hf28La4O62)", "note": "Its own record lists a doubt. The cell that is listed as the polar phase is strongly distorted, and lies 29% of the way to the tetragonal phase. On the route across the cation planes, in r²SCAN+rVV10, r²SCAN, PBEsol and LDA, an atom ends on another site than its own, as when it fills a vacancy. That hop is part of the route's energies and of the charge that it moves.", "r²SCAN": 79.4, "PBEsol": 78.0, "LDA": 74.9}]}]}